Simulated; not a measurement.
{"formula": "ZnGeTeO6", "space_group": "P312", "property": "refractive index and optical absorption", "method": {"name": "r²SCAN by independent particles, moved to HSE06's gap, without excitons, local fields, phonons or spin–orbit coupling", "program": "dft", "known_error": "In our tests on 54 crystals with direct gaps over 1.2 eV, it missed the refractive index measured below the gap by 3% on average, while Abbe numbers were about a quarter too high, and absorption near the edge was often only half the measured."}, "notes": ["If p, d or f levels of Te form a band edge, spin–orbit coupling mixes them, which can shrink the spread between polarisations.", "The onsets share the error of HSE06's gap. In our tests on 31 oxides and halides of Zn, Cd, Ga, In, Ge, Sn or Sb, HSE06's gap was nearly always narrower than the measured one, by 0.55 eV on average.", "The remaining notes are on the crystal's structure and ground state.", "The gap in r²SCAN is typically 20 to 30% too narrow, by our tests."], "structure": {"cell": {"a": 4.981, "c": 4.516}, "sites": [["Zn", "1a", 0, 0, 0], ["Ge", "1d", "1/3", "2/3", 0.5], ["Te", "1f", "2/3", "1/3", 0.5], ["O", "6l", 0.0047, 0.3598, 0.7306]], "relaxed_in": "r²SCAN", "starting_structure": "a calculated one, made by putting other elements into a structure from the Materials Project or the Crystallography Open Database and relaxing it with the learned potential PET-OMat"}, "values": {"refractive_index_at_long_wavelengths": 1.92, "electronic_permittivity": 3.7, "refractive_index_at_589_nm": 1.96, "refractive_index_at_589_nm_by_polarisation": {"across c": 1.98, "along c": 1.91}, "birefringence_at_long_wavelengths": 0.073, "birefringence_at_589_nm": 0.073, "abbe_number": 41, "onset_of_direct_absorption_at_1_per_μm_eV": 4.13, "onset_above_band_gap_eV": 0.2, "onset_of_direct_absorption_at_10_per_μm_eV": 5.56, "direct_absorption_at_589_nm_per_μm": 0, "efficiency_of_an_ideal_solar_cell_0.5_μm_thick_by_direct_absorption_percent": 0.0}, "ground_state": {"method": "r²SCAN", "program": "dft", "energy_above_hull_meV_per_atom": 9, "magnetic_order": "none"}, "notes_on_the_results": {"notes": ["Every transition is moved up by 1.15 eV, which makes the least direct gap 4.07 eV, as in HSE06. The band gap in HSE06 is 3.93 eV, and without phonons nothing is absorbed between the two.", "The transition across r²SCAN's least direct gap, at Γ, is allowed: its Kane energy 2|p|²/m is 1.70 eV, as a mean over polarisations (0.00 across c and 5.1 along c).", "Some polarisation reaches 1 per μm at 4.08 eV, and at 4.53 eV all of them do, a spread of 0.46 eV. By axis, it is first reached at 4.53 eV across c and 4.08 eV along c.", "Up to 11 eV, the mean ε₂, smoothed, has a peak of 2.3 at 6.5 eV."]}, "run_times": {"this_property": ["HSE06 single point with band energies (9 atoms, 5×5×5 k-mesh, bands at 5 k-points): 22 s on 16 vCPUs (AMD EPYC).", "r²SCAN single point with independent-particle optics, 2 runs (9 atoms, 6×6×6 k-mesh): 12 s (1 k-point for the optics, 14 empty bands) and 7.1 min (24 empty bands) on 4 vCPUs (AMD EPYC).", "Together these used 35 vCPU-minutes."]}}